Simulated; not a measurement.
{"formula": "Ca2P2O7", "space_group": "C2/m", "property": "spin–orbit splittings at the band edges", "method": {"name": "r²SCAN with spin–orbit coupling", "program": "dft", "known_error": "In our tests on 11 semiconductors with no atom heavier than tellurium, r²SCAN's split-off energies were typically 5% under the measured ones (in Carrier and Wei, arXiv:cond-mat/0403409), while its gaps are usually too narrow, and its spin splittings have had only one test against measurement (Sakano et al., arXiv:1205.3005)."}, "notes": ["The bands, and so the gap, were made self-consistent with spin–orbit coupling, with no atom moved.", "The crystal has an inversion, which with time reversal keeps every level twofold, so no band's spins are split.", "Coordinates of k are in the reciprocal axes of the conventional cell.", "The remaining notes are on the crystal's structure and ground state.", "The gap in r²SCAN is typically 20 to 30% too narrow, by our tests."], "caution": "The crystal's structure or ground state is in some doubt; see the notes after the results.", "structure": {"cell": {"a": 6.875, "b": 9.127, "c": 4.659, "beta": 100.85}, "sites": [["Ca", "4g", 0, 0.3083, 0], ["P", "4i", 0.214, 0, 0.413], ["O", "2c", 0, 0, 0.5], ["O", "4i", 0.3599, 0, 0.7012], ["O", "8j", 0.2263, 0.1388, 0.2355]], "relaxed_in": "r²SCAN", "starting_structure": "a calculated one from the Open Quantum Materials Database"}, "values": {"r²SCAN_gap_without_the_coupling_eV": 5.99, "r²SCAN_gap_with_the_coupling_eV": 5.99, "valence_top_at": "zone-boundary point k = (0, 0, 0.5)", "conduction_bottom_at": "Γ", "valence_spin_splitting_meV": 0, "valence_spin_splitting_coefficient_α_eV_Å": 0, "conduction_spin_splitting_meV": 0, "conduction_spin_splitting_coefficient_α_eV_Å": 0}, "measured": ["Measured on Ca2P2O7 (phase not stated): optical gap 8.3 eV."], "ground_state": {"method": "r²SCAN", "program": "dft", "energy_above_hull_meV_per_atom": 21, "magnetic_order": "none"}, "notes_on_the_results": {"notes": ["Without the coupling, neither edge is a threefold level that lies clear of the other bands, so no split-off energy is given.", "The remaining notes are on the crystal's structure and ground state.", "The crystal's relaxation began in space group Cm with 11 atoms in the primitive cell, and ended within 0.03 Å of the higher symmetry of space group C2/m.", "The crystal lies 21 meV per atom above another structure of this formula, in space group P4_1."]}, "run_times": {"this_property": ["r²SCAN+SOC single point with band energies (11 atoms, 75 k-points, with a search for the band edges over many further k-points): 9 s on 16 vCPUs (AMD EPYC)."]}}